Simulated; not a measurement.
{"formula": "Ca2GaGeN", "space_group": "P2_1/m", "property": "infrared spectrum", "method": {"name": "r²SCAN, from the harmonic vibrations at Γ and the Born charges", "program": "dft", "known_error": "In our tests of r²SCAN on 200 measured infrared and Raman lines of 41 crystals, half of the frequencies were within 1.6% and nine in ten within 7%, soft ones worst, but no intensity was compared with a measurement."}, "notes": ["By symmetry, the optical modes are 10Ag + 5Bg, seen in Raman spectra alone; and 4Au + 8Bu, seen in infrared spectra alone.", "Only a few kinds of bond are examined in naming a mode's motion, so it may also stretch others.", "The lines are at their harmonic, transverse frequencies. Stability away from Γ wasn't calculated. Intensities are areas, averaged over directions and for a mole of the formula as it's written. A relative one has the largest as 100, and is null where symmetry forbids the line. Brackets give the direction of the field that is absorbed. Only the main shares of the kinetic energy are given."], "caution": "Some of these results are doubtful; see the notes after them.", "values": {"infrared_active_lines": 12, "strongest_line_cm-1": null}, "structure": {"cell": {"a": 6.644, "b": 3.91, "c": 8.175, "beta": 108.13}, "sites": [["Ca", "2e", 0.1799, 0.25, 0.3725], ["Ca", "2e", 0.1942, 0.25, 0.9673], ["Ga", "2e", 0.5327, 0.25, 0.7516], ["Ge", "2e", 0.6879, 0.25, 0.3017], ["N", "2e", 0.8307, 0.25, 0.8303]], "relaxed_in": "r²SCAN", "starting_structure": "a calculated one, made by putting other elements into a structure from the Materials Project or the Crystallography Open Database and relaxing it with the learned potential PET-OMat"}, "ground_state": {"method": "r²SCAN", "program": "dft", "energy_above_hull_meV_per_atom": 0, "magnetic_order": "none"}, "notes_on_the_results": {"notes": ["In r²SCAN the gap is only 0.11 eV, under the 0.3 eV that we ask of an infrared spectrum. So the spectrum's numbers are only as calculated, and none but the number of lines counts as a value.", "The Born charges, as means over directions and each element's atoms, are 2.37 for Ca, 1.97 for Ga, −2.97 for Ge and −3.74 for N. A line's dipole needn't follow from the mean Born charges, since their principal values run from 1.02 to 3.37 for Ga, from −4.32 to −2.03 for Ge and from −4.71 to −3.26 for N.", "The remaining notes are on the crystal's structure and ground state.", "In r²SCAN, a gap as narrow as this crystal's is often half the real one, or less."]}, "run_times": {"this_property": ["r²SCAN DFPT Γ-point phonons, permittivity and Born charges with their ground state (10 atoms, 120 k-points, 768-point k-mesh for the density and further k-points of its own for the field's response): 3.3 min on 16 vCPUs (AMD EPYC)."]}}